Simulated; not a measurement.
{"reaction": "[Sn(OH)₄(H₂O)₂] + NH₂OH ⇌ [Sn(NH₂OH)(OH)₄(H₂O)] + H₂O", "what": "Exchange of hydroxide, oxide or water for NH₂OH, to give Sn(IV) with 1 × hydroxylamine, at a net charge of 0", "ligand": {"name": "hydroxylamine", "as_a_neutral_molecule": "NH₂OH", "SMILES_without_its_movable_protons,_and_with_its_donors_numbered": "[NH2:1][O-:2]"}, "about": "An equilibrium in water at 25 °C and infinite dilution, of the sort that decides what wet etches, cleans and polishes dissolve and keep in solution. A complex here has one central atom, and is given in its lowest form found, with whatever number of bound waters that has. Ions and ligands are crossed to fill series, so many of these species would really precipitate, polymerise or react further, or form too slowly to be seen, and none of that is considered.", "series": ["Exchange of hydroxide, oxide or water for NH₂OH, to give M(IV) with 1 × hydroxylamine, at a net charge of 0", "Exchange of hydroxide, oxide or water for L, with a charge of 0, to give Sn(IV) with 1 × L, at a net charge of 0", "Exchange of hydroxide, oxide or water for NH₂OH, to give Sn(IV) with n × hydroxylamine, at a net charge of 0", "Exchange of hydroxide, oxide or water for NH₂OH, to give Sn(IV) with 1 × hydroxylamine, at a net charge of q"], "method": {"solvent": "There are two models of the water, both inside a continuum. The fuller one gives each solute 12 explicit outer waters, beyond any that are bound to its centre. The other has no outer waters. The continuum has no hydrogen bonds, and hydrates small or highly charged ions too weakly, so without outer waters a reaction that neutralises charge is often too favourable by many powers of ten.", "structures": "The learned potential OrbMol-v2, with a cheap continuum and corrections from DFT, searched the number of bound waters, the donors, the protons' places, the shape and the conformation. The lowest forms were then relaxed in B3LYP-D4 by PySCF, in C-PCM water with SMD's radii, with def2-SVP on H to F, def2-TZVP on heavier atoms (less the main groups' f functions), and diffuse functions on N, chalcogens and halogens. They were ranked by their free energy in ωB97M-V, the main method, less 8 kJ/mol for each bound water, which is our estimate of its gain from outer waters. The lowest was given outer waters, as were any close second and any likely form with one or two more bound waters, which may last only among outer ones. The lowest of those was then taken, by that method and the potential's vibrations, or by DFT's own where those were in doubt. It's used in every method. The model with no outer waters uses the form from which that cluster was begun, which needn't be its own lowest. Except under its clusters, a species is described below as it is with no outer waters.", "outer_waters": "The learned potential searched about 250 arrangements of the outer waters on that form, and B3LYP-D4 relaxed the whole of the likeliest cluster in which the solute keeps its protons and ligands. Its vibrations are from one-sided differences of DFT's forces, less the potential's estimate of their anharmonic error. A solute X has the chemical potential of X(H₂O)₁₂, less that of (H₂O)₁₂ at a twelfth of the liquid's concentration. One minimum so stands for the liquid's many arrangements. Bound waters may come off as it relaxes, which leaves more than 12 outer ones, and those further ones are subtracted at water's own chemical potential. The solute's conformation isn't searched again among the waters, so it may keep an inner hydrogen bond that they would really open. A free ligand, or an ion with only water's ligands, usually has the mean of two or three independent searches. Any CCSD(T) value with outer waters is ωB97M-V's, plus what CCSD(T) changes in the reaction without them, in which each proton is for this counted as H₃O⁺ less H₂O. There is none if a species has another form among the waters.", "free_energies": "All methods share the terms for nuclear motion: a rigid rotor with B3LYP-D4's unscaled harmonic vibrations, from differences of its forces, with Grimme's free-rotor entropy for modes under about 100 cm⁻¹. Small imaginary wavenumbers, which waters' nearly free turns often give, count as real. The terms include the spin's multiplicity and the symmetry number, which for a complex and its clusters is that of its donors on the nearest ideal polyhedron, halved if it's chiral and its ligand isn't. A linear complex has the whole molecule's, if that is larger. Other forms, conformers and orbital degeneracy aren't counted. Solutes are at 1 mol/L, and water is the pure liquid.", "energies": "Final energies are single points by PySCF, in the def2-TZVPD basis with density fitting, in SMD's continuum of water at 25 °C, with SMD18's radii for Br and I and at least 2 Å for each metal. Elements past Kr have def2's scalar-relativistic core potentials, and there is no other relativity, no spin–orbit coupling and no counterpoise correction. The second continuum is C-PCM, with 1.2 times the van der Waals radii (1.32 Å for H, and at least 2.4 Å for metals) and no surface tensions. The values in a vacuum are on the same structures. There most ions with two or more negative charges don't bind their last electrons, which only the basis holds in. CCSD(T) is a composite estimate of its basis limit in a vacuum, with ωB97M-V's solvation energy added: Hartree–Fock in quadruple zeta, MP2's correlation extrapolated from triple and quadruple zeta (both by PySCF), and Psi4's DLPNO-CCSD(T) less its local MP2 in triple zeta, with its normal cut-offs, but for a tight one on pairs and looser ones on triples. The bases are jun-cc-pV(n+d)Z for H, B to F and Al to Cl, cc-pwCVnZ for the d block, and aug-cc-pwCVnZ less its highest diffuse shell for the heavier p block, with core potentials from Cu on. The d block's outer cores and the heavier p block's d shells are correlated, and other cores are frozen. On 14 small reactions of ours, the local approximation was 0.014 eV (0.6% of their mean size) from canonical CCSD(T) on average, and at most 0.04 eV (3%), and bound every complex a little too weakly.", "water": "With outer waters, a water molecule's chemical potential is the step from (H₂O)₁₂ to (H₂O)₁₃, by the means of about 16 searches of each. Without them, it's that of one molecule in the continuum, at 55.34 mol/L.", "properties": "Charges, spins and Wiberg's bond orders are of ωB97M-V's orbitals in SMD, in intrinsic atomic orbitals that are built on the free atoms' Hartree–Fock orbitals. The frontier levels are that calculation's too, where the lowest empty one is often a diffuse state, and the dipole is about the centre of mass.", "tests": "Of 464 species that were searched again with twice the starts, 13 came out over 14 kJ/mol lower with outer waters, which is 2.5 powers of ten in a constant, and 13 as much higher. The largest fall was 25 kJ/mol. Of 925 searches of outer waters on ions that had several, 1 ended over 25 kJ/mol above their middle one, or the lower of two. Such a stray is left out, but wouldn't be noticed in a complex with a ligand, which nearly always has only one. In 189 reactions with no outer waters, ωB97M-V/def2-QZVPPD was 2.9 kJ/mol from the main method on average (4.2% of their free energies' mean size). In 189 reactions with no outer waters, ωB97M-V by Psi4 was 0.9 kJ/mol from the main method on average (1.3% of their free energies' mean size).", "runs": "The runs below include those on rival forms, whose warnings needn't apply to the forms that are used."}, "results": [{"model": "with 12 outer waters", "equation": "[Sn(OH)₄(H₂O)₂] + NH₂OH ⇌ [Sn(NH₂OH)(OH)₄(H₂O)] + H₂O", "known_error": "We found too few measured constants of this sort to check it. As a rough guide, this is the check of our binding constants. Against 553 binding constants that were measured, or follow from measured constants, ωB97M-V's values with 12 outer waters were 2.5 powers of ten off on average (50% of their mean size), with a mean error of +1.8.", "scatter": "Independent searches of one solute's outer waters scatter by about 6 kJ/mol, which here is a standard deviation of about 1.3 in the value.", "log₁₀ K of exchange": {"ωB97M-V": 0.9, "PBE0-D3(BJ)": 1.4, "r²SCAN-D4": 0.0, "CCSD(T)": 1.1}, "agreement": "The 4 methods agree in sign, and span 1.4. They share the structures and the model of the water, whose errors aren't in that spread."}, {"model": "with no outer waters", "equation": "[Sn(OH)₄(H₂O)₂] + NH₂OH ⇌ [Sn(NH₂OH)(OH)₄(H₂O)] + H₂O", "known_error": "We found too few measured constants of this sort to check it. As a rough guide, this is the check of our binding constants. Against 553 binding constants that were measured, or follow from measured constants, ωB97M-V's values with no outer waters were 9.3 powers of ten off on average (185% of their mean size), with a mean error of +9.3.", "log₁₀ K of exchange": {"ωB97M-V": 3.3, "PBE0-D3(BJ)": 4.5, "r²SCAN-D4": 4.0, "LC-ωPBE-D3(BJ)": 4.2, "CCSD(T)": 3.5}, "agreement": "The 5 methods agree in sign, and span 1.2, or 36% of ωB97M-V's value. They share the structures and the model of the water, whose errors aren't in that spread.", "in_another_continuum": {"ωB97M-V in C-PCM": 3.2}}], "free_energy's_parts_kJ_per_mol": {"ωB97M-V energy in a vacuum": -25.0, "ωB97M-V SMD solvation": -17.2, "B3LYP-D4 nuclear motion, with spin and symmetry": 23.5, "total with no outer waters": -18.7, "ωB97M-V change to the model with outer waters": 13.7, "total with 12 outer waters": -5.0}, "species": [{"species": "[Sn(OH)₄(H₂O)₂]", "spin": "singlet", "coordination_number": 6, "shape": "distorted octahedral", "opposite_each_other": ["H₂O and OH", "H₂O and OH", "OH and OH"], "bonds_to_the_centre": [{"donor": "OH", "B3LYP-D4_lengths_Å": [2.021, 2.025, 2.031, 2.033], "ωB97M-V_bond_orders": [0.61, 0.6, 0.59, 0.59]}, {"donor": "H₂O", "B3LYP-D4_lengths_Å": [2.294, 2.31], "ωB97M-V_bond_orders": [0.26, 0.26]}], "ωB97M-V_charges_e": {"Sn": 1.96, "OH, on average": -0.58, "H₂O, on average": 0.17}, "most_positive_proton": {"on": "O", "ωB97M-V_charge_e": 0.441, "B3LYP-D4_bond_length_Å": 0.973}, "ωB97M-V_levels_eV": {"highest filled": -10.799, "lowest empty": 0.226}, "ωB97M-V_dipole_D": 6.47, "ωB97M-V_SMD_solvation_energy_kJ_per_mol": -150.7, "CCSD_T1_diagnostic": 0.0139, "B3LYP-D4_zero_point_energy_kJ_per_mol": 263.0, "symmetry_number": 2, "searched": {"relaxations by the learned potential": 264, "constitutions ranked by DFT": 7, "forms that DFT began to relax": 6}, "other_forms": [{"form": "[Sn(OH)₄(H₂O)]", "spin": "singlet", "shape": "trigonal bipyramidal", "donors": {"OH": 4, "H₂O": 1}, "free_energy_above_it_with_no_outer_waters_kJ_per_mol": {"ωB97M-V": 6.1, "PBE0-D3(BJ)": 0.9, "r²SCAN-D4": 8.9, "LC-ωPBE-D3(BJ)": 1.5}}, {"form": "[Sn(OH)₄]", "spin": "singlet", "shape": "tetrahedral", "donors": {"OH": 4}, "free_energy_above_it_with_no_outer_waters_kJ_per_mol": {"ωB97M-V": 16.1, "PBE0-D3(BJ)": 5.6, "r²SCAN-D4": 22.8, "LC-ωPBE-D3(BJ)": 7.2}}], "its_clusters_with_outer_waters": [{"hydrogen_bonds_given_to_the_outer_waters": 7, "hydrogen_bonds_taken_from_them": 8, "ωB97M-V_charge_on_them_e": -0.06, "B3LYP-D4_bonds_to_the_centre_Å": {"OH": [2.044, 2.057, 2.064, 2.069], "H₂O": [2.174, 2.203]}, "ωB97M-V_chemical_potential_less_that_with_no_outer_waters_kJ_per_mol": -13.4}, {"hydrogen_bonds_given_to_the_outer_waters": 8, "hydrogen_bonds_taken_from_them": 7, "ωB97M-V_charge_on_them_e": -0.03, "B3LYP-D4_bonds_to_the_centre_Å": {"OH": [2.028, 2.057, 2.068, 2.069], "H₂O": [2.182, 2.188]}, "ωB97M-V_chemical_potential_less_that_with_no_outer_waters_kJ_per_mol": -26.0}, {"hydrogen_bonds_given_to_the_outer_waters": 7, "hydrogen_bonds_taken_from_them": 8, "ωB97M-V_charge_on_them_e": -0.12, "B3LYP-D4_bonds_to_the_centre_Å": {"OH": [2.037, 2.054, 2.064, 2.07], "H₂O": [2.174, 2.179]}, "ωB97M-V_chemical_potential_less_that_with_no_outer_waters_kJ_per_mol": -25.1}]}, {"species": "NH₂OH", "spin": "singlet", "the_ligands'_movable_protons_are_on": {"O on N": 1}, "most_positive_proton": {"on": "O", "ωB97M-V_charge_e": 0.421, "B3LYP-D4_bond_length_Å": 0.969}, "ωB97M-V_most_negative_donor's_charge_e": -0.55, "ωB97M-V_levels_eV": {"highest filled": -10.035, "lowest empty": 1.509}, "ωB97M-V_dipole_D": 0.78, "ωB97M-V_SMD_solvation_energy_kJ_per_mol": -21.9, "CCSD_T1_diagnostic": 0.0104, "B3LYP-D4_zero_point_energy_kJ_per_mol": 104.1, "symmetry_number": 1, "searched": {"relaxations by the learned potential": 132, "constitutions ranked by DFT": 2, "forms that DFT began to relax": 3}, "its_clusters_with_outer_waters": [{"hydrogen_bonds_given_to_the_outer_waters": 2, "hydrogen_bonds_taken_from_them": 2, "ωB97M-V_charge_on_them_e": -0.06, "ωB97M-V_chemical_potential_less_that_with_no_outer_waters_kJ_per_mol": 6.5}, {"hydrogen_bonds_given_to_the_outer_waters": 2, "hydrogen_bonds_taken_from_them": 2, "ωB97M-V_charge_on_them_e": -0.05, "ωB97M-V_chemical_potential_less_that_with_no_outer_waters_kJ_per_mol": 9.8}, {"hydrogen_bonds_given_to_the_outer_waters": 1, "hydrogen_bonds_taken_from_them": 2, "ωB97M-V_charge_on_them_e": -0.06, "ωB97M-V_chemical_potential_less_that_with_no_outer_waters_kJ_per_mol": 15.2}]}, {"species": "[Sn(NH₂OH)(OH)₄(H₂O)]", "spin": "singlet", "coordination_number": 6, "shape": "distorted octahedral", "opposite_each_other": ["H₂O and OH", "OH and OH", "OH and amine N of NH₂OH"], "bonds_to_the_centre": [{"donor": "amine N of NH₂OH", "B3LYP-D4_lengths_Å": [2.305], "ωB97M-V_bond_orders": [0.34]}, {"donor": "OH", "B3LYP-D4_lengths_Å": [2.029, 2.029, 2.033, 2.05], "ωB97M-V_bond_orders": [0.6, 0.59, 0.59, 0.55]}, {"donor": "H₂O", "B3LYP-D4_lengths_Å": [2.346], "ωB97M-V_bond_orders": [0.24]}], "ωB97M-V_charges_e": {"Sn": 1.93, "NH₂OH": 0.16, "OH, on average": -0.56, "H₂O": 0.16}, "the_ligands'_movable_protons_are_on": {"O on N": 1}, "most_positive_proton": {"on": "O", "ωB97M-V_charge_e": 0.437, "B3LYP-D4_bond_length_Å": 0.973}, "ωB97M-V_levels_eV": {"highest filled": -10.622, "lowest empty": 0.289}, "ωB97M-V_dipole_D": 9.5, "ωB97M-V_SMD_solvation_energy_kJ_per_mol": -159.0, "CCSD_T1_diagnostic": 0.0138, "B3LYP-D4_zero_point_energy_kJ_per_mol": 314.4, "symmetry_number": 1, "searched": {"relaxations by the learned potential": 528, "constitutions ranked by DFT": 37, "forms that DFT began to relax": 14}, "other_forms": [{"form": "[Sn(NH₂OH)(OH)₄]", "spin": "singlet", "shape": "trigonal bipyramidal", "donors": {"amine N of NH₂OH": 1, "OH": 4}, "the_ligands'_movable_protons_are_on": {"O on N": 1}, "free_energy_above_it_with_no_outer_waters_kJ_per_mol": {"ωB97M-V": 9.0, "PBE0-D3(BJ)": 4.2, "r²SCAN-D4": 12.1, "LC-ωPBE-D3(BJ)": 5.3}}], "B3LYP-D4_harmonic_wavenumbers_cm⁻¹": "54 98 108 121 136 138 151 165 168 176 186 188 208 236 261 291 335 414 492 509 532 542 546 627 638 734 828 836 860 870 1024 1220 1311 1537 1583 1610 3182 3439 3514 3731 3783 3786 3792 3798 3809", "B3LYP-D4_atoms_Å": "Sn 0.000 0.000 0.000; N 1.235 -1.119 -1.592; O 1.238 -0.451 -2.836; H 0.861 -2.063 -1.744; H 2.212 -1.222 -1.293; O 1.027 -1.210 1.271; O -0.757 1.334 1.329; O -0.431 1.159 -1.635; O 2.011 1.208 -0.001; O -1.628 -1.154 -0.370; H 0.623 0.318 -2.664; H 0.625 -1.195 2.154; H -0.365 1.210 2.208; H -0.165 2.083 -1.511; H 1.909 2.152 -0.210; H 2.469 1.176 0.857; H -1.641 -1.924 0.219", "its_clusters_with_outer_waters": [{"hydrogen_bonds_given_to_the_outer_waters": 7, "hydrogen_bonds_taken_from_them": 7, "ωB97M-V_charge_on_them_e": -0.12, "B3LYP-D4_bonds_to_the_centre_Å": {"amine N of NH₂OH": [2.295], "OH": [2.041, 2.046, 2.06, 2.063], "H₂O": [2.201]}, "ωB97M-V_chemical_potential_less_that_with_no_outer_waters_kJ_per_mol": -6.3}], "the_first_cluster's_B3LYP-D4_atoms_Å": "Sn 0.000 0.000 0.000; N 0.853 -1.013 -1.874; O 0.880 -0.122 -2.976; H 0.256 -1.816 -2.134; H 1.810 -1.356 -1.720; O 1.166 -1.300 1.098; O -0.585 1.154 1.602; O -0.769 1.177 -1.486; O 1.869 1.156 -0.120; O -1.654 -1.196 -0.007; H 0.247 0.595 -2.674; H 0.585 -1.885 1.629; H 0.181 1.621 1.975; H -0.800 2.149 -1.306; H 1.804 2.150 -0.231; H 2.463 0.976 0.667; H -1.622 -1.790 0.767; O 1.767 3.772 -0.514; H 2.271 4.311 0.114; H 2.225 3.866 -1.395; O -1.639 -0.269 3.655; H -1.247 0.286 2.928; H -1.130 -0.043 4.448; O -0.962 3.889 -0.991; H -1.464 3.765 -0.152; H -0.021 3.988 -0.727; O 3.133 -2.339 -0.393; H 3.108 -3.307 -0.424; H 2.398 -2.069 0.224; O 2.965 3.808 -2.913; H 3.100 2.842 -3.093; H 2.372 4.116 -3.616; O -1.490 -2.812 -2.176; H -1.646 -2.276 -1.353; H -1.386 -3.724 -1.865; O -0.957 -2.605 2.442; H -1.125 -3.413 2.949; H -1.232 -1.849 3.020; O 3.186 0.290 2.023; H 2.492 -0.406 1.926; H 4.002 -0.134 1.669; O 5.265 -1.050 0.736; H 5.776 -1.657 1.292; H 4.577 -1.613 0.301; O -2.387 3.136 1.257; H -2.345 3.682 2.056; H -1.755 2.386 1.422; O 3.355 1.128 -3.239; H 3.706 0.875 -4.106; H 2.490 0.665 -3.169; O -3.115 0.462 -2.651; H -2.257 0.719 -2.225; H -3.144 0.975 -3.471"}], "run_times": ["a search by a learned potential (OrbMol-v2, with a cheap continuum), with single points by B3LYP-D4 in C-PCM water in PySCF, 4 runs (3 to 17 atoms): 18 to 217 s each on 8 vCPUs (AMD EPYC).", "relaxation of the likeliest forms by B3LYP-D4 in C-PCM water, in PySCF, 4 runs (15 to 17 atoms): 107 to 544 s each on 8 vCPUs (AMD EPYC).", "a search by a learned potential (OrbMol-v2, with a cheap continuum), with single points and forces by B3LYP-D4 in C-PCM water in PySCF, 3 runs (15 to 17 atoms): 153 to 324 s each on 8 vCPUs (AMD EPYC, Intel Xeon).", "relaxation of the likeliest forms by B3LYP-D4 in C-PCM water, in PySCF, 2 runs (3 to 5 atoms): 17 to 33 s each on 4 vCPUs (AMD EPYC).", "vibrations by B3LYP-D4 in C-PCM water, in PySCF, 4 runs (3 to 12 atoms): 5 to 327 s each on 4 vCPUs (AMD EPYC).", "def2-TZVPD single points in PySCF, in four functionals in SMD water, and in ωB97M-V also in C-PCM and a vacuum, 14 runs (3 to 17 atoms): 11 to 383 s each on 4 vCPUs (AMD EPYC, Intel Xeon).", "vibrations by B3LYP-D4 in C-PCM water, in PySCF, 3 runs (14 to 17 atoms): 179 to 283 s each on 16 vCPUs (AMD EPYC, Intel Xeon).", "a search of outer waters by a learned potential (OrbMol-v2, with a cheap continuum), 7 runs (41 to 53 atoms): 541 to 860 s each on 32 vCPUs (AMD EPYC, Intel Xeon).", "relaxation with outer waters by B3LYP-D4 in C-PCM water, in PySCF, 7 runs (41 to 53 atoms): 406 to 753 s each on 16 vCPUs (AMD EPYC, Intel Xeon).", "vibrations with outer waters by B3LYP-D4 in C-PCM water, in PySCF, 11 runs (41 to 53 atoms): 809 to 2,188 s each on 32 vCPUs (AMD EPYC, Intel Xeon).", "def2-TZVPD single points in PySCF, in three functionals in SMD water, 4 runs (51 to 53 atoms): 943 to 1,243 s each on 16 vCPUs (AMD EPYC, Intel Xeon).", "def2-TZVPD single points in PySCF, in three functionals in SMD water, 3 runs (41 atoms): 702 to 901 s each on 8 vCPUs (AMD EPYC, Intel Xeon)."]}